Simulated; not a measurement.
{"formula": "FeTaSe3", "space_group": "Cmc2_1", "property": "Bader charges", "method": {"name": "r²SCAN+rVV10, with Bader's analysis of the density", "program": "our DFT code", "known_error": "In our tests on over 100 crystals, our DFT code's and VASP's mean charges of an element differed by 0.01 e in the median, and by about 0.3 e at most, in perchlorates, where our DFT code's match a calculation with all the electrons."}, "notes": ["Sites are numbered by element in the order of the structure's list, and are given only where an element's atoms differ by 0.05 e or more.", "A Bader charge is not an oxidation state: in a salt it's usually smaller, and in an alloy it also counts how the atoms share the space.", "Our own script averages the atoms' charges, and gives any maximum of the density on a bond between two like atoms of a non-metal or metalloid to those atoms.", "Electrons between the atoms, as in an electride, count as an atom's unless the density has a maximum there.", "The values leave out spin–orbit coupling.", "The remaining notes are on the crystal's structure and ground state.", "r²SCAN+rVV10 can give a metal moments that are too large, or that the real one lacks, and can choose the wrong order."], "caution": "The crystal's structure or ground state is in some doubt; see the notes after the results.", "structure": {"cell": {"a": 3.529, "b": 20.271, "c": 6.067}, "sites": [["Fe", "4a", 0, 0.1211, 0], ["Ta", "4a", 0, 0.3417, 0.1693], ["Se", "4a", 0, 0.1126, 0.3964], ["Se", "4a", 0, 0.2318, 0.8576], ["Se", "4a", 0, 0.4473, 0.3803]], "relaxed_in": "r²SCAN+rVV10", "starting_structure": "a calculated one from the Alexandria database"}, "values": {"mean_charges_e": {"Fe": 0.67, "Ta": 1.7, "Se": -0.79}, "charges_of_unlike_sites_e": {"Se1": -0.86, "Se2": -0.86, "Se3": -0.64}, "mean_basin_volumes_Å3": {"Fe": 12.8, "Ta": 13.6, "Se": 27.3}}, "ground_state": {"method": "r²SCAN+rVV10", "program": "our DFT code", "energy_above_hull_meV_per_atom": 41, "magnetic_order": "antiferromagnetic"}, "notes_on_the_results": {"notes": ["The remaining notes are on the crystal's structure and ground state.", "The crystal's relaxation began in space group Ama2 with 10 atoms in the primitive cell, and didn't keep that symmetry.", "Another structure of this formula, one built by analogy in space group P2_1/m, lies 30 meV per atom below the crystal.", "The ground state's bands, in r²SCAN+rVV10, touch or overlap only slightly, and that functional can close a real gap."]}, "run_times": {"this_property": ["Our DFT code, r²SCAN+rVV10 single point with Bader charges (20 atoms, 245 k-points, spin-polarised): 5.8 min on 16 vCPUs (Intel Xeon)."]}}